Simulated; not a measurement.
{"formula": "Bi2Te", "space_group": "P-3m1", "property": "band gap", "method": {"name": "HSE06, without phonons or spin–orbit coupling, but for the values that name the coupling", "program": "dft", "known_error": "In our tests HSE06 closed several narrow gaps, of up to 0.3 eV, and an optical one of 0.75 eV. A zero can also be false where the real crystal has a lower symmetry."}, "notes": ["The calculation keeps the crystal's symmetry, so it could miss a gap that needs orbitals or charges to order, or atoms to pair."], "caution": "The crystal's structure or ground state is in some doubt; see the notes after the results.", "structure": {"cell": {"a": 4.466, "c": 18.233}, "sites": [["Bi", "2c", 0, 0, 0.3412], ["Bi", "2d", "1/3", "2/3", 0.1091], ["Bi", "2d", "1/3", "2/3", 0.4308], ["Te", "1a", 0, 0, 0], ["Te", "2d", "1/3", "2/3", 0.7984]], "relaxed_in": "r²SCAN+rVV10", "starting_structure": "a calculated one from the Alexandria database"}, "values": {"band_gap_eV": 0.0, "band_gap_with_spin_orbit_eV": 0.0}, "ground_state": {"method": "r²SCAN+rVV10", "program": "dft", "energy_above_hull_meV_per_atom": 5, "band_gap_eV": 0.0, "band_gap_with_spin_orbit_eV": 0.0, "magnetic_order": "none"}, "notes_on_the_results": {"notes": ["The valence and conduction bands overlap, by at least 0.11 eV.", "When HSE06 is made self-consistent with spin–orbit coupling, any gap is still under 0.05 eV.", "The remaining notes are on the crystal's structure and ground state.", "The ground state's bands, in r²SCAN+rVV10, touch or overlap only slightly, and that functional can close a real gap."]}, "run_times": {"this_property": ["HSE06 single point with band energies (9 atoms, 72 k-points, bands at 7 k-points): 41 s on 16 vCPUs (AMD EPYC).", "HSE06+SOC single point with band energies (9 atoms, 72 k-points, bands at 3 k-points): 8.2 min on 32 vCPUs (AMD EPYC).", "Together these used 4.6 vCPU-hours."]}}